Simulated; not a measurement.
{"material": "amorphous Al₆₃Zr₂₇Hf₁₀ oxide", "family": "amorphous high-κ oxides", "design": {"base": "Al", "second": "Zr", "second_percent": 27, "third": "Hf", "third_percent": 10, "fourth": null, "fourth_percent": 0, "nitrogen": 0}, "nominal_atomic_percent": {"Al": 23.46, "Hf": 3.72, "O": 62.76, "Zr": 10.06}, "method": "One cell of this glass, which learned potentials quenched from the melt and DFT then relaxed. One cell's values scatter about the glass's. Springs kept the hot anions from pairing. So fast a quench leaves more disorder than a real glass has, and the composition may really crystallise or unmix. VASP then calculated the cells in r²SCAN+rVV10 at one k-point, without spin. A learned potential proposes how the ions follow a strain or a field, and directions in which it slides are pinned. That can leave one cell's modulus a fifth too high. The moduli are Voigt's averages, an upper bound. Neighbours are counted within 1.32 times the cation's usual distance to its three nearest anions, and their means are over the cations. The mean bond length averages each kind of bond's median. The formation energy is from the elements' crystals and molecules, with no correction. The electrons' responses are plain r²SCAN's. The spectrum is of independent electrons on a finer mesh, with the empty bands raised by HSE06's shift. Tauc's line is fitted where α is 30,000 to 200,000 per cm, and no gap is given where it ends well below the cells' lowest transitions. The index is at 633 nm, from ε∞ in a finite field, with that spectrum's dispersion.", "check_against_measurements": {"summary": "Against measurements on dense films and bulk glasses of oxides and oxynitrides, this method's mean error, and its root-mean-square error in a change, were: density 1% low and 5% (45 cases); Young's modulus 18% low and 21% (29 cases); index 1% high and 3% (34 cases); dielectric constant κ 3% low and 37% (76 cases); Tauc gap 13% low and 23% (31 cases, and 1 with no value). Over amorphous materials of all sorts, they were 1% high and 2% for 50 bond lengths, and 1% high and 13% for 53 coordination numbers. No formation energy or thermal conductivity was compared.", "properties": {"density": {"bar": "met", "least_change_taken_as_resolved": "12%"}, "Young's modulus": {"bar": "missed, with an error in a change of 21% (23% among films), against a bar of 11% and 64% for predicting no change", "least_change_taken_as_resolved": "26%"}, "refractive index": {"bar": "missed, with an error in a change of 4.1% among films, against a bar of 3.5% and 19% for predicting no change", "least_change_taken_as_resolved": "7%"}, "dielectric constant κ": {"bar": "missed, with an error in a change of 37% (45% among films), against a bar of 15% and 90% for predicting no change", "least_change_taken_as_resolved": "57%"}, "Tauc gap": {"bar": "missed, with an error in a change of 23%, against a bar of 9% and 39% for predicting no change", "least_change_taken_as_resolved": "26%"}, "mean bond length": {"bar": "missed, with an error in a change of 2.7% among films, against a bar of 2% and 22% for predicting no change", "least_change_taken_as_resolved": "4%"}, "mean coordination number": {"bar": "missed, with an error in a change of 13% (15% among films), against a bar of 10% and 69% for predicting no change", "least_change_taken_as_resolved": "17%"}}}, "atoms_in_the_cell": {"Al": 24, "Hf": 4, "O": 64, "Zr": 10}, "density_g_per_cm3": 4.874, "youngs_modulus_gpa": 168.999, "mean_coordination": 5.368, "mean_bond_length_angstrom": 1.952, "formation_energy_ev_per_atom": -3.426, "bulk_modulus_gpa": 137.321, "shear_modulus_gpa": 65.256, "failures": [], "structure_from_the_learned_potential": {"cubic_cell_side_angstrom": 10.402, "positions_angstrom": {"Al": [[0.992, 7.034, 2.096], [10.096, 5.06, 6.304], [9.912, 7.512, 5.002], [7.034, 4.45, 7.589], [0.439, 8.073, 9.537], [4.602, 9.782, 3.97], [1.591, 3.2, 5.601], [8.569, 1.943, 8.445], [4.486, 3.539, 6.128], [7.081, 8.481, 5.03], [3.677, 2.523, 3.317], [3.478, 9.232, 9.194], [6.568, 5.8, 4.893], [5.611, 6.72, 9.559], [4.205, 1.981, 8.478], [6.577, 1.469, 6.513], [9.69, 9.995, 6.738], [6.547, 2.96, 3.693], [4.04, 8.248, 1.505], [7.568, 6.754, 2.094], [6.971, 9.49, 2.241], [1.706, 7.909, 6.967], [9.774, 9.206, 2.171], [8.431, 0.916, 3.96]], "Hf": [[2.1, 4.235, 1.314], [1.684, 0.357, 0.78], [8.482, 7.279, 7.709], [9.438, 4.418, 3.363]], "O": [[4.416, 7.942, 10.185], [6.475, 5.132, 9.102], [9.495, 6.677, 9.419], [0.023, 8.034, 3.414], [2.855, 2.131, 1.498], [4.941, 3.048, 4.462], [1.134, 5.456, 3.138], [2.81, 7.3, 2.352], [0.135, 6.852, 6.567], [3.324, 8.779, 7.481], [5.855, 2.75, 1.993], [7.328, 2.733, 7.549], [9.612, 8.894, 8.312], [0.863, 9.276, 6.189], [9.05, 5.818, 1.855], [4.906, 1.824, 6.828], [2.952, 9.569, 4.403], [1.721, 1.698, 6.527], [2.696, 1.439, 9.268], [8.707, 8.558, 5.887], [4.849, 0.096, 9.055], [4.469, 6.401, 8.115], [5.296, 8.747, 2.645], [5.447, 9.156, 5.425], [2.971, 4.317, 5.433], [3.701, 3.645, 7.84], [8.513, 2.532, 3.053], [9.726, 0.465, 5.03], [1.471, 3.918, 9.756], [1.036, 4.209, 7.249], [7.984, 1.08, 9.842], [7.154, 1.772, 4.913], [2.654, 6.993, 5.753], [8.582, 5.235, 7.277], [8.707, 0.284, 2.139], [4.579, 0.911, 3.087], [9.509, 3.26, 9.155], [2.132, 2.197, 4.125], [1.096, 5.933, 0.665], [1.742, 9.408, 9.566], [0.219, 1.346, 10.365], [0.058, 3.552, 1.615], [5.963, 4.601, 6.229], [0.823, 0.053, 2.571], [7.251, 4.583, 3.752], [3.78, 4.94, 0.072], [0.372, 8.41, 0.936], [7.929, 3.797, 0.627], [6.749, 7.087, 6.302], [4.87, 6.363, 4.619], [10.365, 3.704, 5.069], [7.214, 7.157, 3.803], [1.656, 7.038, 8.574], [5.218, 2.543, 9.878], [8.142, 8.352, 1.62], [9.276, 5.882, 4.791], [9.866, 1.127, 7.658], [3.518, 9.891, 0.971], [7.345, 0.131, 7.379], [6.305, 10.304, 0.85], [3.548, 4.298, 2.722], [6.215, 6.255, 0.987], [6.875, 7.912, 8.919], [7.36, 9.847, 3.916]], "Zr": [[4.545, 7.525, 6.419], [9.007, 2.045, 1.01], [2.75, 5.234, 8.709], [1.429, 0.323, 4.671], [6.78, 9.931, 9.248], [4.752, 1.183, 0.977], [5.921, 4.202, 0.527], [3.042, 5.831, 4.039], [9.749, 4.933, 10.383], [1.035, 2.306, 8.405]]}}, "structure_relaxed_by_dft": {"cubic_cell_side_angstrom": 10.396, "positions_angstrom": {"Al": [[0.99, 7.034, 2.094], [10.089, 5.055, 6.299], [9.941, 7.535, 5.022], [7.025, 4.44, 7.588], [0.431, 8.074, 9.53], [4.596, 9.779, 3.965], [1.588, 3.193, 5.611], [8.567, 1.939, 8.437], [4.482, 3.531, 6.12], [7.084, 8.474, 5.024], [3.674, 2.52, 3.317], [3.47, 9.236, 9.179], [6.556, 5.799, 4.891], [5.607, 6.723, 9.543], [4.208, 1.961, 8.464], [6.574, 1.451, 6.503], [9.673, 9.991, 6.738], [6.549, 2.958, 3.69], [4.04, 8.241, 1.498], [7.562, 6.756, 2.089], [6.966, 9.49, 2.237], [1.7, 7.893, 6.971], [9.764, 9.206, 2.176], [8.431, 0.919, 3.953]], "Hf": [[2.101, 4.223, 1.314], [1.674, 0.346, 0.787], [8.478, 7.27, 7.699], [9.439, 4.426, 3.367]], "O": [[4.409, 7.942, 10.169], [6.466, 5.132, 9.096], [9.483, 6.682, 9.415], [0.025, 8.027, 3.408], [2.845, 2.13, 1.505], [4.942, 3.045, 4.456], [1.134, 5.457, 3.133], [2.808, 7.293, 2.342], [0.125, 6.843, 6.595], [3.31, 8.775, 7.465], [5.86, 2.751, 1.991], [7.321, 2.722, 7.537], [9.606, 8.894, 8.311], [0.838, 9.233, 6.159], [9.041, 5.817, 1.856], [4.906, 1.814, 6.813], [2.95, 9.552, 4.401], [1.73, 1.683, 6.534], [2.708, 1.438, 9.286], [8.699, 8.554, 5.893], [4.849, 0.098, 9.035], [4.466, 6.399, 8.106], [5.292, 8.744, 2.641], [5.449, 9.155, 5.418], [2.97, 4.305, 5.429], [3.693, 3.627, 7.832], [8.508, 2.536, 3.053], [9.72, 0.468, 5.036], [1.469, 3.926, 9.752], [1.039, 4.203, 7.24], [7.987, 1.082, 9.837], [7.15, 1.764, 4.906], [2.64, 6.968, 5.763], [8.57, 5.224, 7.27], [8.701, 0.288, 2.134], [4.577, 0.91, 3.079], [9.505, 3.256, 9.144], [2.126, 2.193, 4.126], [1.088, 5.929, 0.67], [1.735, 9.409, 9.553], [0.224, 1.349, 10.358], [0.06, 3.553, 1.618], [5.946, 4.608, 6.233], [0.81, 0.06, 2.582], [7.26, 4.579, 3.777], [3.779, 4.93, 0.07], [0.375, 8.419, 0.937], [7.927, 3.801, 0.629], [6.744, 7.084, 6.297], [4.863, 6.367, 4.609], [10.359, 3.694, 5.068], [7.206, 7.151, 3.796], [1.655, 7.036, 8.581], [5.226, 2.545, 9.859], [8.139, 8.35, 1.613], [9.304, 5.899, 4.784], [9.868, 1.123, 7.657], [3.515, 9.885, 0.963], [7.351, 0.123, 7.377], [6.295, 10.307, 0.853], [3.549, 4.29, 2.723], [6.208, 6.262, 0.984], [6.869, 7.908, 8.909], [7.366, 9.837, 3.912]], "Zr": [[4.54, 7.527, 6.404], [9.002, 2.052, 1.008], [2.749, 5.231, 8.691], [1.427, 0.323, 4.677], [6.783, 9.924, 9.252], [4.741, 1.193, 0.964], [5.907, 4.204, 0.528], [3.034, 5.827, 4.036], [9.742, 4.933, 10.373], [1.042, 2.298, 8.416]]}}, "run_times": ["melt and quench on the learned potential PET-MAD-S 1.6, 6 runs (102 atoms): 4,970 to 5,085 s each on 4 vCPUs (AMD EPYC).", "r²SCAN+rVV10 relaxation in VASP, 6 runs (102 atoms): 208 to 537 s each on 16 vCPUs (AMD EPYC, Intel Xeon).", "r²SCAN response to a field in VASP, 4 runs (102 atoms): 674 to 1,593 s each on 16 vCPUs (AMD EPYC, Intel Xeon).", "r²SCAN+rVV10 force constants in VASP, 4 runs (102 atoms): 389 to 716 s each on 16 vCPUs (AMD EPYC, Intel Xeon).", "r²SCAN+rVV10 elastic constants in VASP, 6 runs (102 atoms): 597 to 833 s each on 16 vCPUs (AMD EPYC, Intel Xeon).", "HSE06 levels in VASP, 4 runs (102 atoms): 130 to 137 s each on 16 vCPUs (Intel Xeon).", "r²SCAN optical spectrum in VASP, 4 runs (102 atoms): 390 to 504 s each on 16 vCPUs (AMD EPYC, Intel Xeon)."]}